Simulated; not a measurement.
{"formula": "Zr3NiIr2In2Al", "space_group": "Amm2", "property": "Bader charges", "method": {"name": "r²SCAN, with Bader's analysis of the density", "program": "our DFT code", "known_error": "In our tests on over 100 crystals, our DFT code's and VASP's mean charges of an element differed by 0.01 e in the median, and by about 0.3 e at most, in perchlorates, where our DFT code's match a calculation with all the electrons."}, "notes": ["A Bader charge is not an oxidation state: in a salt it's usually smaller, and in an alloy it also counts how the atoms share the space.", "Our own script averages the atoms' charges, and gives any maximum of the density on a bond between two like atoms of a non-metal or metalloid to those atoms.", "Electrons between the atoms, as in an electride, count as an atom's unless the density has a maximum there.", "The values leave out spin–orbit coupling."], "structure": {"cell": {"a": 3.37, "b": 12.903, "c": 7.427}, "sites": [["Zr", "2a", 0, 0, 0], ["Zr", "4d", 0, 0.1963, 0.384], ["Ni", "2a", 0, 0, 0.5613], ["Ir", "4e", 0.5, 0.1624, 0.0986], ["In", "4e", 0.5, 0.127, 0.7174], ["Al", "2b", 0.5, 0, 0.3293]], "relaxed_in": "r²SCAN", "starting_structure": "a calculated one from the Open Quantum Materials Database"}, "values": {"mean_charges_e": {"Zr": 1.64, "Ni": -1.61, "Ir": -2.3, "In": -0.1, "Al": 1.5}, "mean_basin_volumes_Å3": {"Zr": 13.8, "Ni": 19.1, "Ir": 26.3, "In": 19.8, "Al": 8.6}}, "ground_state": {"method": "r²SCAN", "program": "our DFT code", "energy_above_hull_meV_per_atom": 0, "magnetic_order": "none"}, "run_times": {"this_property": ["Our DFT code, r²SCAN single point with Bader charges (9 atoms, 600 k-points): 46 s on 4 vCPUs (AMD EPYC)."]}}